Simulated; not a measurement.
{"material": "I4/m Hf₅Te₄(110) on Fm-3m La(100)", "family": "joints between two conductors", "design": {"substrate": "La Fm-3m", "film": "Hf5Te4", "fit": 1}, "method": "One abrupt interface between two stoichiometric slabs in vacuum, at 0 K, with the film strained to the substrate. Indices are on the axes of each space group's standard setting. Each crystal was relaxed beforehand in r²SCAN+rVV10 in VASP. The learned potential PET-MAD ranked its faces and endings, and with D3 chose the arrangement, and but for magnetic metals and some other magnets set the film's thinning and inner displacements and each slab's far face, which DFT holds as they are. r²SCAN+rVV10 in our DFT code (PAW, 480 eV, dipole correction) relaxed up to 6 Å on each side of the interface, and the same atoms of each slab alone, for up to three pairs of endings. The values are those of the pair with the highest work of separation less the cost of its two cuts, which is the potential's less what the bare slabs gain in DFT.", "check_against_measurements": {"summary": "The works were compared with published values for 30 pairs. The 6 pairs of solid elements, whose values rest on estimated surface energies, were 0.27 J/m² off (root mean square), but the 24 of a metal on a carbide, nitride or boride, mostly measured as liquid drops and then raised by 28% (the median by which the solid metals' calculated surface energies exceed their liquids' measured surface tensions), were 1.3 J/m² too high on average, and their differences hardly beat predicting none (1.15 against 1.26 J/m²). The work functions of 41 faces, nearly all of elements, were 0.31 eV off, and 0.11 eV too low on average. Works between other compounds, and the distance, are unchecked. About a fifth of the library was added after this comparison: most of its magnets, ordered alloys and semimetals, every crystal of over 24 atoms, and those with Pr, Nd or a noble gas.", "properties": {"work of separation": {"bar": "missed, with an error in a change of 1.18 J/m², against a bar of 0.45 and 1.44 for predicting no change", "least_change_taken_as_resolved": "1.45 J/m²"}, "contact potential": {"bar": "missed, with an error in a change of 0.41 eV, against a bar of 0.30 and 0.82 for predicting no change", "least_change_taken_as_resolved": "0.45 eV"}}}, "warnings": ["Nothing tests whether the two crystals would react, or whether this interface could be grown. Other faces, endings or oxygen contents can give very different values."], "caution": "Some of these results are doubtful; see the notes after them.", "substrate": {"formula": "La", "space_group": "Fm-3m", "lattice_lengths_A": [5.255, 5.255, 5.255], "face": "(100)", "cells_in_the_ending": 1, "outer_planes_before_relaxing": "La, La at 2.6 Å", "bare_work_function_eV": 2.83}, "film": {"formula": "Hf5Te4", "space_group": "I4/m", "lattice_lengths_A": [10.664, 10.664, 3.773], "face": "(110)", "cells_in_the_ending": 1, "outer_planes_before_relaxing": "HfTe, Te at 0.8 Å, Hf at 2.1 Å, Hf at 2.5 Å", "note": "The lattice lengths are the unstrained crystal's, and the bare levels the strained film's.", "bare_work_function_eV": 3.48}, "fit": "2 cells of Hf₅Te₄(110) on 4 of La(100), with [001] along [011], in 55.2 Å² and 56 atoms; the film is strained by −1.5% and −1.5% in the plane and +1.3% along its normal", "values": {"work_of_separation_J_per_m2": 1.56, "shortest_distance_across_A": 3.21, "contact_potential_eV": 0.65}, "standard_errors": {}, "definitions": {"work_of_separation_J_per_m2": "The energy to part the interface into two relaxed slabs, with the film still strained.", "shortest_distance_across_A": "The shortest distance between an atom of the substrate and one of the film.", "contact_potential_eV": "The film's work function less the substrate's, on the bare faces that join."}, "search": ["the learned potential PET-MAD, with D3's dispersion, relaxed 32 placings, and has a work of separation of 1.67 J/m² for this one", "Hf₅Te₄ ends, before relaxing and in one cell of its face, in HfTe, Te at 0.8 Å, Hf at 2.1 Å, Hf at 2.5 Å"], "other_endings": [], "bonding": "shortest distance across 3.21 Å (Te–La, the film's atom first); contacts within 1.17 times their covalent radii and 0.7 Å of both atoms' shortest: Te–La 14.5 per nm² at 3.21–3.37 Å, Hf–La 7.2 per nm² at 3.35–3.67 Å", "structure": {"cell_A": [[3.716, 0.0, 0.0], [0.0, 14.863, 0.0], [0.0, 0.0, 40.32]], "symbols": "La La La La La La La La La La La La La La La La La La La La Te Hf Te Hf Hf Hf Te Hf Te Te Hf Te Hf Hf Hf Te Hf Te Te Hf Te Hf Hf Hf Te Hf Te Te Hf Te Hf Hf Hf Te Hf Te", "substrate_atoms": 20, "positions_from_the_learned_potential_A": [[0.0, 14.84, 7.44], [1.86, 1.85, 9.79], [0.0, 0.0, 12.5], [1.19, 2.19, 15.0], [3.04, 14.8, 17.25], [0.0, 3.7, 7.44], [1.86, 5.56, 9.79], [0.0, 3.72, 12.5], [1.87, 5.33, 15.06], [2.79, 3.73, 18.03], [0.0, 7.41, 7.44], [1.86, 9.28, 9.79], [0.0, 7.43, 12.5], [2.55, 9.59, 15.02], [0.66, 7.37, 17.27], [0.0, 11.13, 7.44], [1.86, 12.99, 9.79], [0.0, 11.15, 12.5], [1.86, 12.74, 15.06], [0.93, 11.17, 18.01], [0.93, 1.59, 32.88], [0.93, 6.9, 32.47], [2.79, 4.78, 32.16], [2.79, 2.29, 30.74], [2.79, 7.32, 30.24], [0.93, 4.92, 29.88], [0.93, 2.38, 28.51], [2.79, 0.32, 27.8], [2.79, 5.55, 27.71], [2.79, 1.68, 25.23], [2.79, 6.9, 25.15], [0.93, 4.84, 24.46], [0.94, 2.31, 23.12], [0.92, 7.33, 22.65], [2.78, 4.94, 22.23], [2.81, 2.4, 20.92], [0.96, 0.35, 20.18], [0.92, 5.57, 20.06], [2.79, 9.03, 32.88], [2.78, 14.33, 32.47], [0.93, 12.21, 32.16], [0.93, 9.72, 30.74], [0.93, 14.75, 30.24], [2.79, 12.35, 29.88], [2.79, 9.81, 28.51], [0.93, 7.75, 27.8], [0.93, 12.98, 27.71], [0.93, 9.11, 25.23], [0.93, 14.33, 25.15], [2.79, 12.27, 24.45], [2.78, 9.74, 23.12], [2.8, 14.76, 22.65], [0.94, 12.38, 22.22], [0.91, 9.83, 20.91], [2.76, 7.78, 20.2], [2.81, 13.0, 20.05]], "relaxed_positions_A": [[0.0, 14.84, 7.44], [1.86, 1.85, 9.79], [0.0, 0.0, 12.5], [1.27, 2.02, 15.19], [3.1, 14.8, 17.32], [0.0, 3.7, 7.44], [1.86, 5.56, 9.79], [0.0, 3.72, 12.5], [1.73, 5.43, 14.99], [2.87, 3.8, 18.12], [0.0, 7.41, 7.44], [1.86, 9.28, 9.79], [0.0, 7.43, 12.5], [2.44, 9.45, 15.19], [0.61, 7.37, 17.32], [0.0, 11.13, 7.44], [1.86, 12.99, 9.79], [0.0, 11.15, 12.5], [2.0, 12.84, 14.99], [0.84, 11.23, 18.12], [0.93, 1.66, 33.0], [0.92, 6.96, 32.59], [2.78, 4.84, 32.28], [2.79, 2.35, 30.86], [2.78, 7.38, 30.36], [0.93, 4.98, 30.0], [0.93, 2.45, 28.64], [2.78, 0.38, 27.92], [2.79, 5.61, 27.83], [2.79, 1.74, 25.35], [2.79, 6.97, 25.27], [0.93, 4.9, 24.57], [0.93, 2.36, 23.24], [0.93, 7.4, 22.76], [2.79, 5.01, 22.36], [2.8, 2.47, 21.05], [0.95, 0.44, 20.24], [0.93, 5.64, 20.17], [2.78, 9.09, 33.0], [2.78, 14.4, 32.59], [0.92, 12.27, 32.28], [0.93, 9.79, 30.86], [0.93, 14.81, 30.36], [2.79, 12.41, 30.0], [2.79, 9.88, 28.64], [0.93, 7.81, 27.92], [0.93, 13.04, 27.83], [0.93, 9.17, 25.35], [0.93, 14.4, 25.27], [2.79, 12.33, 24.57], [2.78, 9.8, 23.23], [2.79, 14.83, 22.76], [0.93, 12.44, 22.36], [0.91, 9.9, 21.04], [2.76, 7.87, 20.25], [2.79, 13.07, 20.16]], "largest_force_eV_per_A": 0.071}, "notes_on_the_results": {"warnings": ["In the joined cell, through much of the slab of La, some distances between neighbours have changed by about 0.5 Å beyond any strain, so it may no longer have the structure that is named."]}, "run_times": ["structure search with the learned potential PET-MAD and D3 (56 atoms): 106 s on 16 vCPUs (AMD EPYC).", "r²SCAN+rVV10 relaxation of a slab in our DFT code, 2 runs (36 to 56 atoms): 76 to 324 s each on 16 vCPUs (AMD EPYC).", "r²SCAN+rVV10 single point of a slab in our DFT code, 3 runs (20 to 56 atoms): 45 to 133 s each on 16 vCPUs (AMD EPYC, Intel Xeon).", "r²SCAN+rVV10 relaxation of a slab in our DFT code (20 atoms): 101 s on 16 vCPUs (AMD EPYC)."]}